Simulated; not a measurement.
{"pair": "Ar–W", "atomic_numbers": [18, 74], "series": ["Short-range repulsion between Ar and another atom", "Short-range repulsion between W and another atom"], "about": "The energy of two neutral atoms as they're pushed together, over that of the separate atoms in the same method. It sets how an ion scatters and slows in plasma etching, sputtering and implantation. Each value is that of the lowest electronic state found with the nuclei at rest. A real collision can be too fast to stay in that state, and can eject electrons, and in a solid the neighbours change the last few eV.", "method": "All-electron calculations in PySCF, spin-unrestricted, with scalar relativity (spin-free X2C), Gaussian nuclei, density fitting and no spin–orbit coupling. The basis is Dyall's uncontracted all-electron triple-zeta one, to which we added even-tempered diffuse functions, and d and f functions in its gaps. It has no counterpoise correction. Of the functionals, r²SCAN is the main one, and only ωB97M-V has a term for dispersion.", "search": "At each distance r²SCAN searched the spins and the numbers of filled σ, π, δ and φ orbitals, in the like double-zeta basis, with real orbitals and the symmetry C2v. It moved one electron at a time, tried the neighbouring distances' configurations and orbitals, and tried opposite spins on the two atoms. The other methods ranked up to twelve of its configurations within 2 eV of its lowest, in that basis. Its own lowest few and each of theirs were then run in the triple-zeta basis, where each method gives its lowest. They all start from r²SCAN's orbitals, so they can miss a state that it puts higher or lacks, as where Hartree–Fock would part the two spins further, or slide into another of the same symmetry. No solution's stability was tested, so one may be a saddle point, and too high. For each free atom, up to eight within 2 eV were run in every method. A d-block atom was also run from every high-spin filling of its s and d orbitals, and of their hybrids. Under about 100 eV, Hartree–Fock then made a like search of its own for the pair, and gives the lower of its two results. MP2 and CCSD(T) weren't run on that search's states.", "correlated_methods": "CCSD(T) is unrestricted MP2 in the triple-zeta basis, plus the difference between CCSD(T) and MP2 in the double-zeta one, without its highest empty orbitals. For the pair it's the lowest over the configurations that are lowest in r²SCAN, ωB97M-V or MP2. A run with an amplitude over 0.6 has broken down, and isn't counted, for the pair or for an atom. CCSD(T) also needs the same Hartree–Fock determinant in both bases. So under 100 eV it isn't given where a jump in the difference between their MP2 correlation energies suggests otherwise, as at about 0.2% of points. MP2 and CCSD(T) correlate the outer 36 of the 92 electrons, and are given only at distances where a gap still lies between those and the rest. In MP2 tests of four heavy pairs that freeze shallow shells, that raised the repulsion by up to 4% at 20 to 110 eV, and by up to 16% at a few eV.", "formulas": "ZBL, Kr–C and Molière aren't calculations of this pair. They're the general screened Coulomb formulas that simulators of sputtering and implantation use, with the last two on Firsov's screening length, as in SDTrimSP's manual (Mutzke et al., report IPP 2019-02).", "numerical_checks": "A sample of 89 pairs was searched again, about twice as widely. Atoms with open d shells are the hardest to search, and there is one such atom in 39 of those pairs, and two in 14. Of the sample's 1845 distances, the second search was over 0.05 eV lower at 5 (at worst by 0.08 eV, for Mg–La at 2.2 Å, or 4% of its energy of 2.11 eV), and the first at 4 (at worst by 0.12 eV, for Br–Zr at 2 Å, or 7.1% of its energy of -1.67 eV). At 24 test geometries of 12 pairs, a much finer grid, exact integrals on the same density, and dropping fewer nearly dependent functions each moved r²SCAN's repulsion by at most 0.004 eV, and at most 0.7%.", "lab_check": "This sort of pair hasn't been checked against measurements, which we have only for pairs of noble gases. Pairs of noble gases missed our check against 26 curves of 14 pairs, which were fitted to the scattering of fast beams between 1954 and 1974, and mostly come from one review (Leonas, Sov. Phys. Usp. 15, 266 (1973)). At the middles of those curves, from 0.4 to 78 eV, r²SCAN's closest approach is off by a mean 5.4% (the mark was 5%, the signed mean is +3.7% and the worst 13%), CCSD(T)'s by 5.4% and the ZBL formula's by 9.7%. In its changes between pairs, of a mean 0.61 Å, r²SCAN is off by 21% (the mark was a third), with the right sign in 219 of the 222 over 0.1 Å.", "doubts": ["All the methods lack spin–orbit coupling, which is strong in W. In rough tests of six pairs with W, Pt, Pb or Bi (smeared r²SCAN without spin, in the double-zeta basis), it raised the repulsion by 8 to 48% at 2 to 5 eV, and moved it by up to 5% near 35 eV, and by at most 0.6% over 200 eV. So the last few eV are probably too low, and the free atom's spin needn't be the real one's."], "free_atoms_in_r²SCAN": {"Ar": {"spin": 0, "highest_filled_level_eV": -10.71}, "W": {"spin": 6, "highest_filled_level_eV": -4.3}}, "energies_eV": [{"distance_Å": 0.3, "r²SCAN": 7718.1, "LDA": 7701.7, "PBE0": 7714.8, "ωB97M-V": 7718.3, "Hartree–Fock": 7723.1, "ZBL": 8398.2, "Kr–C": 7860.4, "Molière": 8322.0}, {"distance_Å": 0.35, "r²SCAN": 5158.0, "LDA": 5144.0, "PBE0": 5155.4, "ωB97M-V": 5158.5, "Hartree–Fock": 5162.5, "ZBL": 5643.0, "Kr–C": 5267.7, "Molière": 5831.3}, {"distance_Å": 0.4, "r²SCAN": 3560.8, "LDA": 3548.4, "PBE0": 3558.6, "ωB97M-V": 3561.2, "Hartree–Fock": 3565.3, "MP2": 3562.7, "CCSD(T)": 3563.3, "ZBL": 3923.4, "Kr–C": 3644.6, "Molière": 4214.3}, {"distance_Å": 0.45, "r²SCAN": 2502.0, "LDA": 2491.6, "PBE0": 2500.3, "ωB97M-V": 2502.3, "Hartree–Fock": 2505.6, "MP2": 2501.3, "CCSD(T)": 2502.5, "ZBL": 2803.5, "Kr–C": 2587.4, "Molière": 3113.5}, {"distance_Å": 0.5, "r²SCAN": 1794.2, "LDA": 1785.3, "PBE0": 1793.0, "ωB97M-V": 1794.5, "Hartree–Fock": 1797.7, "MP2": 1792.3, "CCSD(T)": 1793.7, "ZBL": 2048.4, "Kr–C": 1876.5, "Molière": 2337.9}, {"distance_Å": 0.6, "r²SCAN": 990.0, "LDA": 983.0, "PBE0": 989.6, "ωB97M-V": 990.5, "Hartree–Fock": 994.8, "MP2": 987.9, "CCSD(T)": 989.6, "ZBL": 1152.2, "Kr–C": 1039.0, "Molière": 1364.1}, {"distance_Å": 0.7, "r²SCAN": 586.6, "LDA": 580.6, "PBE0": 586.6, "ωB97M-V": 587.3, "Hartree–Fock": 592.4, "MP2": 584.9, "CCSD(T)": 586.8, "ZBL": 683.0, "Kr–C": 606.5, "Molière": 821.4}, {"distance_Å": 0.8, "r²SCAN": 357.7, "LDA": 352.4, "PBE0": 357.8, "ωB97M-V": 358.5, "Hartree–Fock": 364.9, "MP2": 356.0, "CCSD(T)": 358.2, "ZBL": 420.9, "Kr–C": 368.0, "Molière": 505.5}, {"distance_Å": 0.9, "r²SCAN": 222.2, "LDA": 217.7, "PBE0": 222.4, "ωB97M-V": 222.9, "Hartree–Fock": 229.3, "MP2": 220.3, "CCSD(T)": 222.5, "ZBL": 267.4, "Kr–C": 229.8, "Molière": 316.2}, {"distance_Å": 1.0, "r²SCAN": 142.5, "LDA": 138.5, "PBE0": 142.8, "ωB97M-V": 143.3, "Hartree–Fock": 149.6, "MP2": 140.6, "CCSD(T)": 142.7, "ZBL": 174.2, "Kr–C": 146.7, "Molière": 200.3}, {"distance_Å": 1.1, "r²SCAN": 93.05, "LDA": 89.36, "PBE0": 93.28, "ωB97M-V": 93.64, "Hartree–Fock": 99.91, "MP2": 91.24, "CCSD(T)": 93.09, "ZBL": 116.0, "Kr–C": 95.1, "Molière": 128.2}, {"distance_Å": 1.2, "r²SCAN": 62.05, "LDA": 58.8, "PBE0": 62.25, "ωB97M-V": 62.53, "Hartree–Fock": 67.64, "MP2": 60.58, "CCSD(T)": 62.09, "ZBL": 78.7, "Kr–C": 62.45, "Molière": 82.68}, {"distance_Å": 1.3, "r²SCAN": 41.72, "LDA": 38.99, "PBE0": 41.71, "ωB97M-V": 41.96, "Hartree–Fock": 46.44, "MP2": 40.88, "CCSD(T)": 41.95, "ZBL": 54.35, "Kr–C": 41.4, "Molière": 53.72}, {"distance_Å": 1.4, "r²SCAN": 28.01, "LDA": 25.57, "PBE0": 27.98, "ωB97M-V": 28.17, "Hartree–Fock": 32.28, "MP2": 27.34, "CCSD(T)": 28.21, "ZBL": 38.13, "Kr–C": 27.67, "Molière": 35.11}, {"distance_Å": 1.5, "r²SCAN": 18.84, "LDA": 16.64, "PBE0": 18.79, "ωB97M-V": 18.89, "Hartree–Fock": 22.59, "MP2": 18.28, "CCSD(T)": 18.95, "ZBL": 27.15, "Kr–C": 18.6, "Molière": 23.06}, {"distance_Å": 1.6, "r²SCAN": 12.67, "LDA": 10.72, "PBE0": 12.61, "ωB97M-V": 12.61, "Hartree–Fock": 15.9, "MP2": 12.19, "CCSD(T)": 12.67, "ZBL": 19.59, "Kr–C": 12.58, "Molière": 15.22}, {"distance_Å": 1.8, "r²SCAN": 5.848, "LDA": 4.295, "PBE0": 5.754, "ωB97M-V": 5.551, "Hartree–Fock": 8.064, "MP2": 5.542, "CCSD(T)": 5.604, "ZBL": 10.57, "Kr–C": 5.821, "Molière": 6.701}, {"distance_Å": 2.0, "r²SCAN": 2.957, "LDA": 1.714, "PBE0": 2.849, "ωB97M-V": 2.476, "Hartree–Fock": 4.062, "MP2": 2.797, "CCSD(T)": 2.543, "ZBL": 5.927, "Kr–C": 2.731, "Molière": 2.988}, {"distance_Å": 2.2, "r²SCAN": 1.516, "LDA": 0.804, "PBE0": 1.567, "ωB97M-V": 1.208, "Hartree–Fock": 2.169, "MP2": 1.482, "CCSD(T)": 1.298, "ZBL": 3.43, "Kr–C": 1.294, "Molière": 1.346}, {"distance_Å": 2.4, "r²SCAN": 0.761, "LDA": 0.384, "PBE0": 0.82, "ωB97M-V": 0.704, "Hartree–Fock": 1.248, "MP2": 0.755, "CCSD(T)": 0.795, "ZBL": 2.033, "Kr–C": 0.619, "Molière": 0.611}, {"distance_Å": 2.6, "r²SCAN": 0.389, "LDA": 0.111, "PBE0": 0.447, "ωB97M-V": 0.453, "Hartree–Fock": 0.766, "MP2": 0.394, "CCSD(T)": 0.42, "ZBL": 1.227, "Kr–C": 0.298, "Molière": 0.279}, {"distance_Å": 2.8, "r²SCAN": 0.196, "LDA": -0.011, "PBE0": 0.249, "ωB97M-V": 0.263, "Hartree–Fock": 0.489, "MP2": 0.2, "CCSD(T)": 0.22, "ZBL": 0.751, "Kr–C": 0.144, "Molière": 0.129}, {"distance_Å": 3.0, "r²SCAN": 0.093, "LDA": -0.062, "PBE0": 0.139, "ωB97M-V": 0.16, "Hartree–Fock": 0.317, "MP2": 0.092, "CCSD(T)": 0.108, "ZBL": 0.465, "Kr–C": 0.07, "Molière": 0.059}, {"distance_Å": 3.25, "r²SCAN": 0.027, "LDA": -0.08, "PBE0": 0.066, "ωB97M-V": 0.092, "Hartree–Fock": 0.183, "MP2": 0.02, "CCSD(T)": 0.033, "ZBL": 0.258, "Kr–C": 0.029, "Molière": 0.023}], "closest_approach": {"about": "The turning point of a head-on collision with that energy in the centre-of-mass frame, by interpolating each method's energies.", "values": [{"energy_eV": 1, "distance_Å": {"r²SCAN": 2.321, "LDA": 2.141, "PBE0": 2.338, "ωB97M-V": 2.265, "Hartree–Fock": 2.488, "MP2": 2.317, "CCSD(T)": 2.306, "ZBL": 2.683, "Kr–C": 2.27, "Molière": 2.275}, "formulas'_errors_in_%_of_r²SCAN's_distance": {"ZBL": 15.6, "Kr–C": -2.2, "Molière": -2.0}, "of_the_methods_but_Hartree–Fock": {"spread_in_%_of_r²SCAN's_distance": 8.5, "against_ZBL": "all stop the atoms closer together"}}, {"energy_eV": 3, "distance_Å": {"r²SCAN": 1.996, "LDA": 1.876, "PBE0": 1.984, "ωB97M-V": 1.951, "Hartree–Fock": 2.094, "MP2": 1.979, "CCSD(T)": 1.956, "ZBL": 2.25, "Kr–C": 1.975, "Molière": 1.999}, "formulas'_errors_in_%_of_r²SCAN's_distance": {"ZBL": 12.8, "Kr–C": -1.0, "Molière": 0.2}, "of_the_methods_but_Hartree–Fock": {"spread_in_%_of_r²SCAN's_distance": 6.0, "against_ZBL": "all stop the atoms closer together"}}, {"energy_eV": 10, "distance_Å": {"r²SCAN": 1.66, "LDA": 1.615, "PBE0": 1.658, "ωB97M-V": 1.656, "Hartree–Fock": 1.736, "MP2": 1.649, "CCSD(T)": 1.658, "ZBL": 1.819, "Kr–C": 1.659, "Molière": 1.702}, "formulas'_errors_in_%_of_r²SCAN's_distance": {"ZBL": 9.6, "Kr–C": 0.0, "Molière": 2.5}, "of_the_methods_but_Hartree–Fock": {"spread_in_%_of_r²SCAN's_distance": 2.7, "against_ZBL": "all stop the atoms closer together"}}, {"energy_eV": 30, "distance_Å": {"r²SCAN": 1.383, "LDA": 1.362, "PBE0": 1.383, "ωB97M-V": 1.384, "Hartree–Fock": 1.42, "MP2": 1.377, "CCSD(T)": 1.385, "ZBL": 1.47, "Kr–C": 1.38, "Molière": 1.437}, "formulas'_errors_in_%_of_r²SCAN's_distance": {"ZBL": 6.3, "Kr–C": -0.2, "Molière": 3.9}, "of_the_methods_but_Hartree–Fock": {"spread_in_%_of_r²SCAN's_distance": 1.6, "against_ZBL": "all stop the atoms closer together"}}, {"energy_eV": 100, "distance_Å": {"r²SCAN": 1.083, "LDA": 1.074, "PBE0": 1.083, "ωB97M-V": 1.084, "Hartree–Fock": 1.1, "MP2": 1.078, "CCSD(T)": 1.083, "ZBL": 1.138, "Kr–C": 1.088, "Molière": 1.156}, "formulas'_errors_in_%_of_r²SCAN's_distance": {"ZBL": 5.1, "Kr–C": 0.5, "Molière": 6.8}, "of_the_methods_but_Hartree–Fock": {"spread_in_%_of_r²SCAN's_distance": 1.0, "against_ZBL": "all stop the atoms closer together"}}, {"energy_eV": 300, "distance_Å": {"r²SCAN": 0.836, "LDA": 0.833, "PBE0": 0.836, "ωB97M-V": 0.837, "Hartree–Fock": 0.841, "MP2": 0.835, "CCSD(T)": 0.837, "ZBL": 0.874, "Kr–C": 0.843, "Molière": 0.911}, "formulas'_errors_in_%_of_r²SCAN's_distance": {"ZBL": 4.5, "Kr–C": 0.8, "Molière": 9.0}, "of_the_methods_but_Hartree–Fock": {"spread_in_%_of_r²SCAN's_distance": 0.5, "against_ZBL": "all stop the atoms closer together"}}, {"energy_eV": 1000, "distance_Å": {"r²SCAN": 0.598, "LDA": 0.597, "PBE0": 0.598, "ωB97M-V": 0.598, "Hartree–Fock": 0.599, "MP2": 0.598, "CCSD(T)": 0.598, "ZBL": 0.626, "Kr–C": 0.607, "Molière": 0.661}, "formulas'_errors_in_%_of_r²SCAN's_distance": {"ZBL": 4.7, "Kr–C": 1.4, "Molière": 10.4}, "of_the_methods_but_Hartree–Fock": {"spread_in_%_of_r²SCAN's_distance": 0.2, "against_ZBL": "all stop the atoms closer together"}}, {"energy_eV": 3000, "distance_Å": {"r²SCAN": 0.4239, "LDA": 0.4234, "PBE0": 0.4239, "ωB97M-V": 0.424, "Hartree–Fock": 0.4241, "MP2": 0.4239, "CCSD(T)": 0.424, "ZBL": 0.4396, "Kr–C": 0.428, "Molière": 0.4563}, "formulas'_errors_in_%_of_r²SCAN's_distance": {"ZBL": 3.7, "Kr–C": 1.0, "Molière": 7.6}, "of_the_methods_but_Hartree–Fock": {"spread_in_%_of_r²SCAN's_distance": 0.1, "against_ZBL": "all stop the atoms closer together"}}]}, "momentum_transfer_cross_section": {"about": "The classical scattering integral of 1 − cos θ over the impact area, at that energy in the centre-of-mass frame, by our own quadrature. A calculated curve counts only where it's positive, so the pair's attraction is left out. The nuclear stopping is the energy that the moving atom loses to one at rest, integrated over the impact area, and so is that area times half its loss in a head-on collision. It's for the elements' mean masses, and leaves out electronic stopping.", "values": [{"energy_eV": 100, "area_Å²": {"r²SCAN": 4.29, "LDA": 4.22, "PBE0": 4.3, "ωB97M-V": 4.31, "Hartree–Fock": 4.45, "MP2": 4.25, "CCSD(T)": 4.3, "ZBL": 4.74, "Kr–C": 4.31, "Molière": 4.79}, "formulas'_errors_in_%_of_r²SCAN's_area": {"ZBL": 10.5, "Kr–C": 0.3, "Molière": 11.7}, "nuclear_stopping": {"Ar on W": {"energy_in_the_laboratory_eV": 122, "eV_Å²": {"r²SCAN": 153.0, "ZBL": 169.0}}, "W on Ar": {"energy_in_the_laboratory_eV": 560, "eV_Å²": {"r²SCAN": 705.0, "ZBL": 780.0}}}}, {"energy_eV": 300, "area_Å²": {"r²SCAN": 2.62, "LDA": 2.6, "PBE0": 2.63, "ωB97M-V": 2.63, "Hartree–Fock": 2.67, "MP2": 2.61, "CCSD(T)": 2.63, "ZBL": 2.87, "Kr–C": 2.66, "Molière": 3.08}, "formulas'_errors_in_%_of_r²SCAN's_area": {"ZBL": 9.4, "Kr–C": 1.5, "Molière": 17.2}, "nuclear_stopping": {"Ar on W": {"energy_in_the_laboratory_eV": 365, "eV_Å²": {"r²SCAN": 281.0, "ZBL": 308.0}}, "W on Ar": {"energy_in_the_laboratory_eV": 1681, "eV_Å²": {"r²SCAN": 1290.0, "ZBL": 1420.0}}}}, {"energy_eV": 1000, "area_Å²": {"r²SCAN": 1.41, "LDA": 1.4, "PBE0": 1.41, "ωB97M-V": 1.41, "Hartree–Fock": 1.41, "MP2": 1.4, "CCSD(T)": 1.41, "ZBL": 1.53, "Kr–C": 1.44, "Molière": 1.7}, "formulas'_errors_in_%_of_r²SCAN's_area": {"ZBL": 9.0, "Kr–C": 2.1, "Molière": 21.1}, "nuclear_stopping": {"Ar on W": {"energy_in_the_laboratory_eV": 1217, "eV_Å²": {"r²SCAN": 502.0, "ZBL": 547.0}}, "W on Ar": {"energy_in_the_laboratory_eV": 5602, "eV_Å²": {"r²SCAN": 2310.0, "ZBL": 2520.0}}}}, {"energy_eV": 3000, "area_Å²": {"r²SCAN": 0.725, "LDA": 0.723, "PBE0": 0.725, "ωB97M-V": 0.726, "Hartree–Fock": 0.726, "MP2": 0.725, "CCSD(T)": 0.725, "ZBL": 0.789, "Kr–C": 0.745, "Molière": 0.87}, "formulas'_errors_in_%_of_r²SCAN's_area": {"ZBL": 8.7, "Kr–C": 2.7, "Molière": 19.9}, "nuclear_stopping": {"Ar on W": {"energy_in_the_laboratory_eV": 3652, "eV_Å²": {"r²SCAN": 777.0, "ZBL": 845.0}}, "W on Ar": {"energy_in_the_laboratory_eV": 16806, "eV_Å²": {"r²SCAN": 3580.0, "ZBL": 3890.0}}}}]}, "electronic_states": {"about": "In r²SCAN. The screening is the energy as a share of the bare nuclei's repulsion. The spin is the excess of electrons with one spin over those with the other, or 2S. Where S² is well over S(S + 1), the determinant mixes several spin states, and its spin needn't be the true ground state's. Other methods' spins are given where their lowest configuration's differs. A dipole is positive if the second atom's end is. The next configuration's energy is over the lowest's, and is given only where one that was run lies within 1 eV. It has to differ in its numbers of σ, π, δ or φ electrons, or of doubly filled orbitals.", "values": [{"distance_Å": 0.3, "screening": 0.121, "electrons": "33 σ, 39 π, 16 δ, 4 φ", "spin": 2, "S²": 2.01, "highest_filled_level_eV": -4.65, "dipole_D": -2.16, "next_configuration_eV": 0.73, "starts_tried": 13}, {"distance_Å": 0.35, "screening": 0.0941, "electrons": "33 σ, 39 π, 16 δ, 4 φ", "spin": 2, "S²": 2.01, "highest_filled_level_eV": -4.5, "dipole_D": -2.19, "next_configuration_eV": 0.47, "starts_tried": 16}, {"distance_Å": 0.4, "screening": 0.0743, "electrons": "34 σ, 38 π, 16 δ, 4 φ", "spin": 2, "S²": 2.03, "highest_filled_level_eV": -5.3, "dipole_D": -2.85, "starts_tried": 13}, {"distance_Å": 0.45, "screening": 0.0587, "electrons": "34 σ, 38 π, 16 δ, 4 φ", "spin": 2, "S²": 2.02, "highest_filled_level_eV": -5.19, "dipole_D": -2.73, "starts_tried": 12}, {"distance_Å": 0.5, "screening": 0.0468, "electrons": "34 σ, 38 π, 16 δ, 4 φ", "spin": 2, "S²": 2.02, "highest_filled_level_eV": -5.28, "dipole_D": -2.72, "next_configuration_eV": 0.99, "starts_tried": 11}, {"distance_Å": 0.6, "screening": 0.031, "electrons": "34 σ, 38 π, 16 δ, 4 φ", "spin": 2, "S²": 2.01, "highest_filled_level_eV": -4.91, "dipole_D": -2.38, "next_configuration_eV": 0.34, "starts_tried": 10}, {"distance_Å": 0.7, "screening": 0.0214, "electrons": "34 σ, 38 π, 16 δ, 4 φ", "spin": 2, "S²": 2.01, "highest_filled_level_eV": -4.91, "dipole_D": -1.31, "next_configuration_eV": 0.14, "starts_tried": 11}, {"distance_Å": 0.8, "screening": 0.0149, "electrons": "34 σ, 38 π, 16 δ, 4 φ", "spin": 2, "S²": 2.01, "highest_filled_level_eV": -5.26, "dipole_D": 0.44, "next_configuration_eV": 0.98, "starts_tried": 14}, {"distance_Å": 0.9, "screening": 0.0104, "electrons": "34 σ, 38 π, 16 δ, 4 φ", "spin": 2, "S²": 2.02, "highest_filled_level_eV": -4.8, "dipole_D": 1.37, "next_configuration_eV": 0.99, "starts_tried": 17}, {"distance_Å": 1.0, "screening": 0.00743, "electrons": "35 σ, 37 π, 16 δ, 4 φ", "spin": 2, "S²": 2.01, "highest_filled_level_eV": -4.47, "dipole_D": -0.69, "next_configuration_eV": 0.6, "starts_tried": 22}, {"distance_Å": 1.1, "screening": 0.00534, "electrons": "36 σ, 36 π, 16 δ, 4 φ", "spin": 0, "S²": 0.0, "highest_filled_level_eV": -4.42, "dipole_D": -0.61, "spin_in_other_methods": {"Hartree–Fock": 4}, "next_configuration_eV": 0.61, "starts_tried": 18}, {"distance_Å": 1.2, "screening": 0.00388, "electrons": "36 σ, 37 π, 15 δ, 4 φ", "spin": 2, "S²": 2.01, "highest_filled_level_eV": -4.02, "dipole_D": 0.09, "spin_in_other_methods": {"LDA": 0, "ωB97M-V": 0, "Hartree–Fock": 4, "MP2": 0, "CCSD(T)": 0}, "next_configuration_eV": 0.1, "starts_tried": 18}, {"distance_Å": 1.3, "screening": 0.00283, "electrons": "36 σ, 38 π, 14 δ, 4 φ", "spin": 4, "S²": 6.02, "highest_filled_level_eV": -4.28, "dipole_D": 0.27, "next_configuration_eV": 0.14, "starts_tried": 21}, {"distance_Å": 1.4, "screening": 0.00204, "electrons": "36 σ, 38 π, 14 δ, 4 φ", "spin": 4, "S²": 6.03, "highest_filled_level_eV": -4.21, "dipole_D": 0.01, "next_configuration_eV": 0.61, "starts_tried": 24}, {"distance_Å": 1.5, "screening": 0.00147, "electrons": "36 σ, 38 π, 14 δ, 4 φ", "spin": 4, "S²": 6.03, "highest_filled_level_eV": -4.22, "dipole_D": -0.32, "starts_tried": 17}, {"distance_Å": 1.6, "screening": 0.00106, "electrons": "36 σ, 38 π, 14 δ, 4 φ", "spin": 4, "S²": 6.03, "highest_filled_level_eV": -4.23, "dipole_D": -0.69, "starts_tried": 17}, {"distance_Å": 1.8, "screening": 0.000549, "electrons": "36 σ, 38 π, 14 δ, 4 φ", "spin": 4, "S²": 6.04, "highest_filled_level_eV": -3.89, "dipole_D": -1.41, "spin_in_other_methods": {"Hartree–Fock": 6}, "next_configuration_eV": 0.75, "starts_tried": 16}, {"distance_Å": 2.0, "screening": 0.000308, "electrons": "36 σ, 38 π, 14 δ, 4 φ", "spin": 4, "S²": 6.04, "highest_filled_level_eV": -3.77, "dipole_D": -2.14, "spin_in_other_methods": {"Hartree–Fock": 6}, "next_configuration_eV": 0.16, "starts_tried": 19}, {"distance_Å": 2.2, "screening": 0.000174, "electrons": "36 σ, 38 π, 14 δ, 4 φ", "spin": 6, "S²": 12.01, "highest_filled_level_eV": -3.16, "dipole_D": -3.44, "spin_in_other_methods": {"LDA": 4, "ωB97M-V": 4, "CCSD(T)": 4}, "next_configuration_eV": 0.29, "starts_tried": 19}, {"distance_Å": 2.4, "screening": 9.52e-05, "electrons": "36 σ, 38 π, 14 δ, 4 φ", "spin": 6, "S²": 12.01, "highest_filled_level_eV": -3.43, "dipole_D": -2.75, "spin_in_other_methods": {"ωB97M-V": 4}, "next_configuration_eV": 0.59, "starts_tried": 17}, {"distance_Å": 2.6, "screening": 5.27e-05, "electrons": "36 σ, 38 π, 14 δ, 4 φ", "spin": 6, "S²": 12.01, "highest_filled_level_eV": -3.68, "dipole_D": -2.09, "next_configuration_eV": 0.73, "starts_tried": 17}, {"distance_Å": 2.8, "screening": 2.86e-05, "electrons": "36 σ, 38 π, 14 δ, 4 φ", "spin": 6, "S²": 12.01, "highest_filled_level_eV": -3.87, "dipole_D": -1.53, "next_configuration_eV": 0.77, "starts_tried": 17}, {"distance_Å": 3.0, "screening": 1.45e-05, "electrons": "36 σ, 38 π, 14 δ, 4 φ", "spin": 6, "S²": 12.0, "highest_filled_level_eV": -4.01, "dipole_D": -1.08, "next_configuration_eV": 0.75, "starts_tried": 17}, {"distance_Å": 3.25, "screening": 4.64e-06, "electrons": "36 σ, 38 π, 14 δ, 4 φ", "spin": 6, "S²": 12.0, "highest_filled_level_eV": -4.13, "dipole_D": -0.67, "next_configuration_eV": 0.72, "starts_tried": 17}]}, "convergence_with_the_basis": [{"distance_Å": 0.45, "r²SCAN_eV": {"double_zeta": 2525.0, "triple_zeta": 2502.0, "quadruple_zeta": 2498.9}, "triple_over_quadruple_in_%": 0.1}, {"distance_Å": 0.8, "r²SCAN_eV": {"double_zeta": 365.6, "triple_zeta": 357.7, "quadruple_zeta": 356.3}, "triple_over_quadruple_in_%": 0.4}, {"distance_Å": 1.4, "r²SCAN_eV": {"double_zeta": 28.99, "triple_zeta": 28.01, "quadruple_zeta": 27.82}, "triple_over_quadruple_in_%": 0.7}, {"distance_Å": 2.0, "r²SCAN_eV": {"double_zeta": 3.103, "triple_zeta": 2.957, "quadruple_zeta": 2.934}, "triple_over_quadruple_in_%": 0.8}], "against_VASP": {"about": "How close VASP's PAW files can come. These are other runs than those above: r²SCAN without spin and with Fermi smearing of 0.3 eV, for the pair and its atoms, so that both codes treat spin and occupations alike. The values are free energies. VASP had its PBE-made files, a cubic box of 11 Å and the stated cutoff. Its error is against PySCF with all electrons, and includes those of its frozen cores, its overlapping spheres, its cutoff and its box, and that of PySCF's basis. The box's reached 3.5% in tests with Cs, at 3 eV. VASP's error is given as a percentage only where the all-electron repulsion is over 3 eV. A null is a run that didn't converge or finish, as VASP's may not where its spheres overlap far.", "values": [{"distance_Å": 1.0, "all_electrons_eV": 139.8, "VASP_eV": {"Ar and W at 400 eV": 98.31, "Ar and W_sv at 400 eV": 130.9, "Ar_GW and W_sv_GW at 900 eV": 143.4}, "error_in_%": {"Ar and W at 400 eV": -29.7, "Ar and W_sv at 400 eV": -6.4, "Ar_GW and W_sv_GW at 900 eV": 2.6}}, {"distance_Å": 1.1, "all_electrons_eV": 90.27, "VASP_eV": {"Ar and W at 400 eV": 75.23, "Ar and W_sv at 400 eV": 90.88, "Ar_GW and W_sv_GW at 900 eV": 94.11}, "error_in_%": {"Ar and W at 400 eV": -16.7, "Ar and W_sv at 400 eV": 0.7, "Ar_GW and W_sv_GW at 900 eV": 4.2}}, {"distance_Å": 1.2, "all_electrons_eV": 59.08, "VASP_eV": {"Ar and W at 400 eV": 55.96, "Ar and W_sv at 400 eV": 61.81, "Ar_GW and W_sv_GW at 900 eV": 61.82}, "error_in_%": {"Ar and W at 400 eV": -5.3, "Ar and W_sv at 400 eV": 4.6, "Ar_GW and W_sv_GW at 900 eV": 4.6}}, {"distance_Å": 1.3, "all_electrons_eV": 39.04, "VASP_eV": {"Ar and W at 400 eV": 39.93, "Ar and W_sv at 400 eV": 40.98, "Ar_GW and W_sv_GW at 900 eV": 40.6}, "error_in_%": {"Ar and W at 400 eV": 2.3, "Ar and W_sv at 400 eV": 5.0, "Ar_GW and W_sv_GW at 900 eV": 4.0}}, {"distance_Å": 1.4, "all_electrons_eV": 25.83, "VASP_eV": {"Ar and W at 400 eV": 27.29, "Ar and W_sv at 400 eV": 26.68, "Ar_GW and W_sv_GW at 900 eV": 26.6}, "error_in_%": {"Ar and W at 400 eV": 5.7, "Ar and W_sv at 400 eV": 3.3, "Ar_GW and W_sv_GW at 900 eV": 3.0}}, {"distance_Å": 1.5, "all_electrons_eV": 16.99, "VASP_eV": {"Ar and W at 400 eV": 18.07, "Ar and W_sv at 400 eV": 17.28, "Ar_GW and W_sv_GW at 900 eV": 17.36}, "error_in_%": {"Ar and W at 400 eV": 6.3, "Ar and W_sv at 400 eV": 1.7, "Ar_GW and W_sv_GW at 900 eV": 2.2}}, {"distance_Å": 1.6, "all_electrons_eV": 11.07, "VASP_eV": {"Ar and W at 400 eV": 11.73, "Ar and W_sv at 400 eV": 11.2, "Ar_GW and W_sv_GW at 900 eV": 11.26}, "error_in_%": {"Ar and W at 400 eV": 5.9, "Ar and W_sv at 400 eV": 1.1, "Ar_GW and W_sv_GW at 900 eV": 1.7}}, {"distance_Å": 1.8, "all_electrons_eV": 4.546, "VASP_eV": {"Ar and W at 400 eV": 4.758, "Ar and W_sv at 400 eV": 4.654, "Ar_GW and W_sv_GW at 900 eV": 4.595}, "error_in_%": {"Ar and W at 400 eV": 4.7, "Ar and W_sv at 400 eV": 2.4, "Ar_GW and W_sv_GW at 900 eV": 1.1}}, {"distance_Å": 2.0, "all_electrons_eV": 1.802, "VASP_eV": {"Ar and W at 400 eV": 1.86, "Ar and W_sv at 400 eV": 1.875, "Ar_GW and W_sv_GW at 900 eV": 1.805}}, {"distance_Å": 2.2, "all_electrons_eV": 0.738, "VASP_eV": {"Ar and W at 400 eV": 0.737, "Ar and W_sv at 400 eV": 0.784, "Ar_GW and W_sv_GW at 900 eV": 0.733}}]}, "run_times": ["a free atom's levels in PySCF, in r²SCAN and then Hartree–Fock, to choose its frozen core, 2 runs (1 atoms): 3 to 18 s each on 16 vCPUs (AMD EPYC).", "all-electron runs of a free atom in PySCF: a search of its configurations in r²SCAN, and then LDA, PBE0, ωB97M-V, Hartree–Fock, MP2 and CCSD(T), 2 runs (1 atoms): 6 to 309 s each on 16 vCPUs (AMD EPYC, Intel Xeon).", "all-electron runs of the pair at each distance in PySCF: a search of its configurations in r²SCAN, and then LDA, PBE0, ωB97M-V, Hartree–Fock, MP2 and CCSD(T) (2 atoms): 4,198 s on 32 vCPUs (Intel Xeon).", "a search of the pair's configurations, in all-electron Hartree–Fock in PySCF (2 atoms): 2,194 s on 16 vCPUs (AMD EPYC).", "all-electron runs of a free atom in PySCF, from each high-spin filling of its s and d orbitals: r²SCAN, LDA, PBE0, ωB97M-V, Hartree–Fock, MP2 and CCSD(T) (1 atoms): 292 s on 16 vCPUs (Intel Xeon).", "all-electron r²SCAN single points without spin in PySCF, of the pair and its atoms (2 atoms): 91 s on 16 vCPUs (AMD EPYC)."]}